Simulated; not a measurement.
{"formula": "TmNi2B2C", "space_group": "I4/mmm", "property": "sound speeds, the Debye temperature, and rough estimates of the thermal conductivity", "method": {"name": "Christoffel's equation for sound, starting from the crystal as relaxed in PBEsol", "program": "dft", "run_in": "PBEsol", "by_quantity": ["Debye temperature, longitudinal speed of sound, transverse speed of sound: PBEsol, from the elastic constants"], "in_general": "The elastic constants, from strained cells in the ground state's own method, give the speeds and the Debye temperature. Cahill's model gives the conductivity of a glass, and Slack's formula a rough one for the crystal, with no scattering calculated and the anharmonicity guessed from Poisson's ratio. In our test on 51 measured crystals, with r²SCAN's elastic constants, Slack's was typically off by a factor of 2.6, either way. The ground state's own program gives the stresses. Our own scripts fit the elastic constants to them, and apply the published formulas.", "caveats": ["Our PAW files hold the 4f electrons of Tm in the core, as those of a trivalent ion, so its 4f moments and levels are left out unless a method treats that shell by name."]}, "values": {"longitudinal_sound_speed_of_a_polycrystal_in_km/s": 6.05, "shear_sound_speed_of_a_polycrystal_in_km/s": 3.05, "Debye_mean_of_the_sound_speeds_in_km/s": 3.37, "highest_sound_speed_in_any_direction_in_km/s": 6.74, "lowest_sound_speed_in_any_direction_in_km/s": 2.66, "acoustic_impedance_of_a_polycrystal_in_MRayl": 51.8, "Debye_temperature_from_the_elastic_constants_in_K": 461, "least_lattice_thermal_conductivity_at_300_K_by_Cahill's_model_in_W/(m_K)": 1.19, "lattice_thermal_conductivity_at_300_K_by_Slack's_formula_in_W/(m_K)": null}, "structure": {"cell": {"a": 3.453, "c": 10.412}, "sites": [["Tm", "2a", 0, 0, 0], ["Ni", "4d", 0, 0.5, 0.25], ["B", "4e", 0, 0, 0.357], ["C", "2b", 0, 0, 0.5]], "relaxed_in": "PBEsol", "starting_structure": "a calculated one from the Materials Project"}, "notes_on_the_results": {"notes": ["Sound, from the elastic constants by the DFT code's PBEsol: in a polycrystal 6.05 km/s lengthwise and 3.05 in shear, from a bulk modulus of 207 GPa, a shear modulus of 79.6 GPa and a density of 8.56 g/cm³. Its acoustic impedance is 51.8 MRayl.", "The three waves' speeds in km/s are 5.96, 4.22 and 2.66 along a; 6.01, 2.66 and 2.66 along c. Over all directions they range from 2.66 to 6.74.", "Debye temperature: 461 K, from a mean speed of 3.37 km/s, which is over the single crystal's directions and weights the slowest waves most.", "Cahill's model gives 1.19 W/(m K) at 300 K for the conductivity that its lattice would have as a glass, which is roughly the least that it could have.", "In PBEsol it is a metal, whose electrons carry and scatter heat, so Slack's estimate is left out."]}, "run_times": {"this_calculation": ["PBEsol relaxation in a fixed cell for the elastic constants, 4 runs (6 atoms, 20×20×20 k-mesh): from 53 s to 2.2 min (both of those: 4 steps) on 16 vCPUs (Intel Xeon), summing to 6.2 min."]}}